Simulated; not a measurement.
{"formula": "Ba3Cu4As4", "space_group": "C2/m", "property": "orbital make-up of the electronic states", "method": {"name": "r²SCAN, with Löwdin's projections of the states", "program": "our DFT code", "known_error": "In our tests on 61 crystals, our DFT code and VASP agreed within 0.05 eV on a centre and 1 point on a share nine times in ten, but another choice of orbitals often changes a share by 10 to 60% of itself, and typically moves a centre by 0.1 eV, or by 0.3 for an early metal's d and 0.7 for a metal's p."}, "notes": ["Our DFT code projects the states on free atoms' orbitals, made orthogonal by Löwdin's method, and our own script averages over energy, so counts and shares are approximate.", "A shell's centre is the mean energy of the middle 80% of its filled states, over all its element's atoms, and its marks are the means around their 10% and 90% points. Its count includes its share of the bonds, so a formally empty shell has one too.", "Energies are from the Fermi level, and states are counted down to −12 eV, or −17 for Ba 5p, As 4s and As 4p. A shell may have gaps between its marks, so its centre is a mean and needn't be a level. Weight in a distant band can pull a mark far out, and the centre too.", "Densities of states are of both spins, and are converged to about 5%, except beside narrow peaks and in dips. Those at the Fermi level are averaged over about 0.1 eV, so beside a steep edge they take in its tail.", "The rest of the states lies in shells that aren't named, such as most elements' outer s, or in no orbital, as between the atoms. Most metals' empty p shells aren't projected on, so their neighbours' counts and shares take in part of that weight.", "The empty d shell of Ba is projected on for the shares, and not for the counts.", "The d shell of Ba is wide enough to take in part of the neighbours' states, so its weight at the Fermi level can be too high.", "These states are calculated without spin–orbit coupling, which would split Ba 5p."], "structure": {"cell": {"a": 25.205, "b": 4.273, "c": 4.893, "beta": 97.85}, "sites": [["Ba", "2a", 0, 0, 0], ["Ba", "4i", 0.3464, 0, 0.8896], ["Cu", "4i", 0.0952, 0, 0.5672], ["Cu", "4i", 0.2616, 0, 0.371], ["As", "4i", 0.1915, 0, 0.6691], ["As", "4i", 0.4479, 0, 0.4621]], "relaxed_in": "r²SCAN", "starting_structure": "a calculated one from the Alexandria database"}, "values": {"filled_shells": {"Ba 5p": {"electrons_per_atom": 6.0, "centre_eV": -14.07, "lower_mark_eV": -14.5, "upper_mark_eV": -13.2}, "Cu 3d": {"electrons_per_atom": 9.8, "centre_eV": -3.31, "lower_mark_eV": -4.3, "upper_mark_eV": -2.2}, "As 4s": {"electrons_per_atom": 1.7, "centre_eV": -11.29, "lower_mark_eV": -13.0, "upper_mark_eV": -7.7}, "As 4p": {"electrons_per_atom": 4.4, "centre_eV": -3.27, "lower_mark_eV": -5.7, "upper_mark_eV": -1.2}}, "states_at_the_fermi_level_per_eV_per_atom": 0.16, "mean_states_per_eV_per_atom_in_ranges_from_the_fermi_level": {"−1.5 to 0 eV": 0.34, "−0.3 to 0 eV": 0.13, "0 to 0.3 eV": 0.21, "0 to 1.5 eV": 0.38}, "shares_at_the_fermi_level_percent": {"Ba 5d": 46, "As 4p": 25, "Cu 3d": 14, "As 4s": 2, "the rest": 13}, "states_at_the_fermi_level_per_eV_per_atom_of_its_element": {"Ba 5d": 0.26, "Cu 3d": 0.062, "As 4s": 0.007, "As 4p": 0.11}}, "ground_state": {"method": "r²SCAN", "program": "our DFT code", "energy_above_hull_meV_per_atom": 22, "magnetic_order": "none"}, "notes_on_the_results": {"notes": ["Within 1.5 eV of the Fermi level the density of states, per eV and atom and averaged over about 0.1 eV, is highest (0.84) at −1.45 eV. Within 1.5 eV of the Fermi level it is lowest (0.074) at −0.45 eV."]}, "run_times": {"this_property": ["Our DFT code, r²SCAN single point with density of states, 2 runs (11 atoms, 648 k-points, 3,584-point k-mesh for the density of states): 2.3 to 3.7 min each on 16 vCPUs.", "Of these, the runs added for the analysis of the shells (methods run: r²SCAN) used 37 vCPU-minutes.", "Of these, the runs added for the analysis of the Fermi level (methods run: r²SCAN) used 59 vCPU-minutes.", "A calculation may also rest on runs that weren't added for it."]}}